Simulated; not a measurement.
{"formula": "MnNpBr5", "space_group": "C2/c", "property": "relaxed structure and formation energy", "method": {"name": "r²SCAN+U+rVV10 (U = 1.7 eV on Mn)", "program": "dft", "known_error": "On oxides and halides with a U in our tests, it missed measured formation enthalpies by 0.03 eV per atom and volumes by 2% on average."}, "notes": ["A learned potential took the relaxation's first steps, and DFT finished it. No distortion of lower symmetry was looked for, except any that an order of spins or orbitals brings, so the crystal may be unstable against one.", "The values with spin–orbit coupling rest on a further run, with no atom moved and the spins started along c. All the others leave it out. With Pa to Cm we haven't tested the coupling's effect on the formation energy against measurement, and it can differ much between functionals and between programs.", "The hull is built from a list of measured and predicted phases of these elements, in the same method. Most of those were relaxed by a learned potential and then loosely by DFT, which in a few left the potential's cell as it was.", "The energies of the metals with a U, and of O₂, F₂ and Cl₂, each have a shift that is fitted to measured formation enthalpies.", "A label such as Br1 counts that element's sites, in the structure's order.", "The formation energy is relative to Mn's fitted energy, α-Np and solid Br₂.", "Our list of phases has no other structure of this formula, so none was compared.", "A partly filled 5f shell has several states in r²SCAN, and a calculation can end in one that is up to 0.1 eV per atom above the lowest, with another gap and another ranking of the magnetic orders.", "The moments on neptunium are the spins alone, without the orbital moment, which opposes the spin and is usually as large or larger. The real moments on neptunium, and their order, may be quite different, or they may vanish.", "Neptunium has no stable isotope, so this crystal is radioactive.", "r²SCAN+U+rVV10 can choose the wrong magnetic order, or give one to a crystal that really has none."], "caution": "Some of these results are doubtful; see the notes after them.", "values": {"formation_energy_eV_per_atom": -1.518, "energy_above_hull_meV_per_atom": 138, "band_gap_eV": 1.7, "gap_is_direct": false, "least_direct_gap_eV": 1.73, "density_g_per_cm3": 4.58, "volume_Å3_per_atom": 35.83, "magnetic_order": "ferromagnetic", "kind_of_order_is_decided_in_this_method": false, "net_moment_μB_per_formula_unit": 9.0, "formation_energy_with_spin_orbit_eV_per_atom": -1.48, "band_gap_with_spin_orbit_eV": 1.62, "dimensions_of_bonding": 3, "is_polar": false, "nearest_neighbours_Å": {"Mn–Br": 2.52, "Np–Br": 2.88}, "neighbours": {"Mn": "4 Br (2 at 2.52 and 2 at 2.53 Å) [MnBr₄ tetrahedron, angles 100 to 127°]", "Np": "6 Br (2 at 2.88, 2 at 2.89 and 2 at 2.90 Å) [NpBr₆ octahedron, angles 83 to 97°]", "Br1": "2 Np at 2.88 Å (156° apart)", "Br2": "1 Mn at 2.53 Å and 1 Np at 2.89 Å", "Br3": "1 Mn at 2.52 Å and 1 Np at 2.90 Å"}, "lowest_mixture_of_other_formulas": [{"formula": "NpBr3", "space_group": "P6_3/m", "share_of_atoms": 0.571, "formation_energy_eV_per_atom": -1.952, "structure_is_from": "the Materials Project"}, {"formula": "MnBr2", "space_group": "P-3m1", "share_of_atoms": 0.429, "formation_energy_eV_per_atom": -1.259, "structure_is_from": "the Materials Project"}], "energy_above_that_mixture_meV_per_atom": 138}, "structure": {"cell": {"a": 10.86, "b": 9.477, "c": 11.061, "beta": 118.2}, "sites": [["Mn", "4e", 0, 0.1624, 0.25], ["Np", "4c", 0.25, 0.25, 0], ["Br", "4e", 0, 0.6867, 0.25], ["Br", "8f", 0.1184, 0.3336, 0.1627], ["Br", "8f", 0.169, 0.0445, 0.4704]], "relaxed_in": "r²SCAN+U+rVV10 (U = 1.7 eV on Mn)", "before_relaxation": {"source": "a calculated one from the Alexandria database", "space_group": "C2/c", "cell": {"a": 11.226, "b": 10.521, "c": 10.769, "beta": 119.26}, "sites": [["Mn", "4e", 0, 0.133, 0.25], ["Np", "4c", 0.25, 0.25, 0], ["Br", "4e", 0, 0.6763, 0.25], ["Br", "8f", 0.1164, 0.2901, 0.1673], ["Br", "8f", 0.1718, 0.0154, 0.4649]]}}, "notes_on_the_results": {"notes": ["The crystal's relaxation moved far from the starting structure.", "Through its 4 Br, Mn shares corners with 4 Np. Through its 6 Br, Np shares corners with 4 Mn and 2 Np (Np–Br–Np 156°).", "The magnetic order is undecided, since the lowest states are too close to rank with confidence.", "The magnetic order is in doubt, since the runs that ranked the orders may have filled the orbitals differently.", "Occupations of the d shells' natural orbitals, out of 1 for each spin, with U = 1.7 eV on Mn: Mn, majority 1.00 × 3, 0.99 × 2 and minority 0.08 × 2, 0.06, 0.03 × 2.", "The band gap is indirect, from Γ to the zone-boundary point k = (1, 0, 0). Both edges of the gap belong to the majority spin. The least direct gap within one spin lies at Γ. r²SCAN puts the filled 5f levels of neptunium too high and the empty ones too low, so the real gap may be much wider than r²SCAN's, as it was by 1.5 to 2 eV in our tests of three dioxides. Here k is in the reciprocal axes of the conventional cell."]}, "run_times": {"relaxation_and_ground_state": ["The learned potential PET-OMat, first guess at the structure, which DFT may not use (14 atoms): 8 s on 4 vCPUs (AMD EPYC).", "r²SCAN+U+rVV10 single point, 14 runs (spin-polarised): from 54 s (14 atoms, 16 k-points, light settings) to 7.8 min (28 atoms, 8 k-points, light settings) on 16 vCPUs (Intel Xeon), summing to 50 min.", "r²SCAN+U+rVV10 single point, 4 runs (14 atoms, 16 k-points, spin-polarised, light settings): 1.7 to 8.2 min each on 4 vCPUs (Intel Xeon), summing to 18 min.", "r²SCAN+U+rVV10 single point (28 atoms, 48 k-points, spin-polarised): 7.1 min on 32 vCPUs (Intel Xeon).", "r²SCAN+U+rVV10 relaxation, with its SCF unconverged, 5 runs (spin-polarised): from 2.1 min (14 atoms, 24 k-points) to 11 min (28 atoms, 48 k-points) on 16 vCPUs (Intel Xeon), summing to 24 min.", "r²SCAN+U+rVV10 relaxation, 3 runs (spin-polarised): from 5.5 min (14 atoms, 24 k-points, 3 steps) to 27 min (14 atoms, 3×3×3 k-mesh, 16 steps) on 16 vCPUs (Intel Xeon), summing to 47 min.", "r²SCAN+U+rVV10 relaxation, 5 runs (spin-polarised): from 5.3 min (14 atoms, 98 k-points, 2 steps) to 17 min (28 atoms, 48 k-points, 2 steps) on 32 vCPUs (Intel Xeon), summing to 55 min.", "r²SCAN+U+rVV10 single point with band energies, 3 runs (14 atoms, spin-polarised): from 4.1 min (16 k-points, bands at 18 k-points) to 10 min (96 k-points, bands at 26 k-points) on 16 vCPUs (Intel Xeon), summing to 25 min.", "r²SCAN+U+rVV10+SOC single point with band energies (14 atoms, 16 k-points, bands at 18 k-points): 4.4 min on 16 vCPUs (Intel Xeon).", "Together these used 74 vCPU-hours."]}}